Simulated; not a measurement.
{"film": "Rh", "face": "Rh(100)", "precursor": "Rh(CH2CHCH2)3", "co_reactants": ["O2", "H2"], "about": "A calculated cycle of thermal atomic layer deposition (ALD), in growth on one face of the film itself, so it says nothing of nucleation on another material. Its values are calculated, and use a measurement only where they say so. The precursor and the process may never have been tried, and volatility wasn't calculated. * marks an adsorbed species, (g) a gas and (s) a solid. Formulas show which atoms are joined, and no multiple bonds.", "caveat": "In rev-vdW-DF2's tests of this slab with Cl, CO and an adatom, a finer k-mesh than the energies' moved an energy of adsorption by up to 0.01 eV (0.6%), a wider cell (where the site was the same) by 0.007 eV (0.4%), and more held layers by 0.02 eV (1.1%), where the percentages are of those energies' mean size.", "series": ["Thermal ALD on Rh(100) with O2 and then H2, in which the metal's precursor changes", "Thermal ALD on Rh(100) from Rh(CH2CHCH2)3, in which the co-reactant changes", "Thermal ALD from Rh(CH2CHCH2)3 and O2 and then H2, in which the film or its face changes"], "conditions": "Rh(CH2CHCH2)3 at 10 Pa for 2 s, then O2 at 100 Pa for 10 s, then H2 at 100 Pa for 10 s, each followed by 5 s in vacuum.", "method": {"slab": "The slab was cut from the crystal at rev-vdW-DF2's lattice (a = 3.811 Å), and is 7.6 Å thick, with its lowest 60% of atoms held. In rev-vdW-DF2 its surface energy is 14% above that of the lowest face that was tried, (111).", "dft": "Plane-wave PAW DFT in our DFT code. Each adsorbed fragment and each step was calculated alone on a slab about 11 to 14 Å wide. Learned potentials proposed poses and paths, and rev-vdW-DF2 gave the structures and the adsorbates' harmonic vibrations. r²SCAN+rVV10, optB88-vdW and RPBE are single points on those. optB88-vdW is close kin to rev-vdW-DF2, so their agreement shows little. RPBE has no dispersion, and can leave a molecule unbound on those structures, which acts as a false barrier to its landing, so its kinetics means little for bulky precursors.", "network": "The steps were listed by rule: the loss of each ligand, the scissions of small fragments, chosen transfers of H and of ligands, and the ways to volatile products. A step outside that list may be faster. A metal complex or silane that any of our cycles doses is taken only in the pose in which it lands, even where a step makes it on the face. Some have a form that is lower by 0.2 to about 2 eV, so such a step can be far too slow. A larger ligand breaks down only by the one or two routes that a rough search with the learned potential PET-MAD found easiest, and takes H in one order. That choice matters: for one Ru precursor, adding other cycles' carbon fragments cut the growth 7 to 600 times, and the precursor's own deposition thousands of times.", "rates": "Harmonic transition-state theory, on the adsorbates' own modes less a saddle's lowest, with those under 50 cm⁻¹ raised to that, and ideal gases with their full entropy. There's no tunnelling, and equivalent paths count once. Diffusion and a molecule's landing in its adsorbed state are assumed to have no barrier. An atom joins or leaves a solid, with no barrier, as a bare adatom. On a flat face a lone one usually lies well above the solid, so the last ligand may leave more easily at a real step or island. A metal atom can also do so with one of the face's O, as at a kink, and in a further run with one halogen. Either can give etching, which may or may not be real. Where DFT's layers of a compound film's own elements, or of Al or Zn, gather into islands, atoms also pass straight between those and the solids, which can speed etching as well as growth, though a step's values are a lone adatom's. Other atoms first have to leave theirs.", "simulation": "Our own mean-field rate equations, with 15 sites a nm² and nothing fitted to measurements, ran from the clean face for up to 100 cycles. Residues can go on building up for thousands, so even a growth that isn't marked as still changing may later fall, or stop. By-products never return, one with a metal, Si or B but no C or H leaves no faster than its vapour pressure in that functional allows (where it isn't also a reactant, and the calculated solids and 100 Pa of O2 can make it up; RPBE's is often many powers of ten above the others', and can give false etching), and the face keeps its structure. In a cycle, residues stay on top and block the face, and a solid that their chemical potentials favour is only noted. The precursor was also run by itself, on the steps that all its cycles on this face share, and once more with its metal's carbides, nitrides, oxides and phosphides free to grow and one atomic layer of the film within reach. Any carbon of its own can also become graphite, with no barrier, in a third such run, and in no other. In those three its own O, and its N except on a nitride, are crowded as its other fragments are. No other solid has a surface of its own, so the model can miss the growth of an oxide that ends a real window. The cycles ended sooner only where they repeated exactly, or were very slow to integrate. Any others are marked as still changing if their deposit varied by over 5% plus 0.005 atoms a nm² in the last 30, unless they swing. A swing's mean can depend on the time steps. Bare foreign adatoms that are under 1e-20 a site name no solid, unless the face also holds islands of them, or bare carbon chains.", "crowding": "A fragment's binding weakens as in DFT's layers of it, or of one with the same two or more atoms other than H, and steeply beyond the densest, which a small cell can make too sharp for a large ligand. Any other, and NH3, is raised by the layer's spreading pressure times its van der Waals footprint, and if it's volatile by at most its binding. Any attraction in DFT's layers is left out, unless single atoms gather into islands. A gas with a calculated vapour pressure counts as volatile above 1e-4 Pa, a sharp switch that can itself start or stop the growth. Only this cycle's own layers lend their curves, so another cycle on this face may crowd the same fragment differently. A molecule that may lie on top of the layer takes almost no room, so one that evaporates slowly can pile up past a layer. A metal complex's saddle is raised as its reactants are, and any other by the mean of its two sides. There are no hydrogen bonds between unlike species, so NH3 and H2O are hindered too much. In 5678 of our rev-vdW-DF2 calculations of a fragment or a saddle in a layer of another, made after this rule was chosen, the mean rise was 0.52 eV, and 0.80 eV by this rule, whose mean error was 0.50 eV (77% of the rises' mean size). 40% of those layers were of O, CO, Cl or F, and 75% on pure metals. A full layer can jam, since a step's products need their whole size in it, which can give a false lack of growth. Growth can be very sensitive to those sizes: making one residue 7% smaller cut one cycle's a hundredfold, and giving fragments that differ only in H their own sizes, in place of one, moved some onsets by over 200 K, in several functionals alike. The model also assumes that H crowds only H, that bare metal atoms crowd only each other, that a co-reactant's own O, N, halogen, Si, B, Al or Zn species crowd only each other (but for O beside a halide or oxide precursor), and that all the rest crowd each other. In DFT's layers those groups do crowd each other. The assumption stands in for a real layer's defects and for reactions on top of it, so the groups' amounts can add up to more than a real face holds. One further run has a single group. Where a layer was calculated in two cells, and its lone fragment binds more strongly in the wider one than in the narrower, that gain is left out, as is any smaller repulsion."}, "checks_against_measurements": ["This model missed our pass mark against published processes (70% of each outcome right, and temperatures within 50 K, better than guessing their median and 75% in order). So did an earlier version, whose cases guided its changes. It ran at its own doses, on flat faces, and is fitted to no case, but wasn't built blind to any. Growth counted, self-limited or not, at any temperature that the paper tried, unless one foreign solid stayed favoured. The figures are rev-vdW-DF2's. Its new cases are too few for a pass. Of 6 processes that grew the metal, it grew it in 3, but all of those are just old cases with one more dose. In 6 that grew an oxide or a nitride, it grew no metal, but nothing else either. For 7 precursors, its temperatures of decomposition were a mean 219 K from the published ones (42% of the absolute temperature; +162 K with its sign), or 120 K (23%; +40 K) if their carbon can become graphite, against 85 K for guessing their median. Many of the published ones are only upper bounds, and one is disputed. On the old cases, which are no test of the changes, it grew the metal in 19 of the 24 that did (RPBE in 4, and rev-vdW-DF2 in 2 if every adsorbate crowds every other), and wrongly in 3 of the 11 that didn't. It was off by 78 K (16%; +58 K) in 18 lowest reported temperatures of growth, against 47 K for guessing, and by 267 K (50%; +255 K) in 8 of decomposition, or 126 K (24%; +37 K) with graphite, against 86 K. Temperatures outside 50 to 650 °C count as those ends, and without graphite 9 of the 15 precursors didn't decompose below 650 °C. Most of the processes that grew the metal burn the ligands of Ru, Rh or Ir, and none confirms the model's growth from a chloride, or of a silicide or an aluminide.", "The model also missed our pass mark on published processes for Co, Cu, Ni, Pt, W and four nitrides, with no silicide or aluminide among them. They were listed beforehand, but the model was then changed after runs on closely related cycles, and a few weren't calculated. In rev-vdW-DF2 it grew the metal in 13 of 15 that did (7 if every adsorbate crowds every other, and 4 in RPBE), though two of those were only a Cu precursor's own decomposition. The count stayed at 13 until more of nitrogen's steps were added, which made it 14, but that came after these results had been seen, so the gain is no test. It grew the metal in just 2 of 12 more that had been set aside as poorer tests. It grew a conducting nitride in 2 of 10 that did, and only from 450 °C. Of 28 that gave an oxide, another nitride or nothing, it wrongly grew the conductor in 11 (4 with that crowding), and nothing in 14. With O₂ or O₃ as the only co-reactant, all 12 processes of Co, Cu, Ni and W really gave oxides, but it gave the metal in 7. It was off by a mean 122 K (23% of the absolute temperature; +89 K with its sign) in 11 lowest reported temperatures of growth, most of all on the nitrides, against 79 K for guessing their median. In 11 temperatures of decomposition, many only bounds and none on Cu or Ni, it was off by 264 K (51%; +264 K), or 135 K (26%; +84 K) with graphite, against 66 K. Those figures count as 650 °C the 2 that didn't grow below that, and the 7 that didn't decompose (1 with graphite).", "Against the tabulated enthalpies of 26 whole reactions of 12 precursors (halides, carbonyls and RuO₄), for each molecule of precursor, the mean absolute error was 1.57 eV (47% of the mean size) in rev-vdW-DF2, 1.59 (47%) in r²SCAN+rVV10, 1.94 (57%) in optB88-vdW and 1.76 (52%) in RPBE. Every one was too far uphill in every method, so the methods' spread doesn't show this error. VASP repeated three of them in all but RPBE, and was a further 0.05 to 0.36 eV uphill (2% to 13% of the error). In rev-vdW-DF2, 93 differences between them of over 0.3 eV (5.1 on average) were 15% off, and 95% had the right sign. So rev-vdW-DF2 missed our pass mark (0.5 eV and 15%). For 3 that burn two precursors' ligands, the mean absolute error was 5.53 eV (8.9% of the mean size) in rev-vdW-DF2, 4.46 (7.1%) in r²SCAN+rVV10, 5.67 (9.1%) in optB88-vdW and 4.88 (7.8%) in RPBE. So rev-vdW-DF2 missed our pass mark (the same).", "Against 15 barriers of small molecules on Ru, Rh, Ir and NiAl, derived from measurements (three are those of functionals that match molecular beams, one of them RPBE), the mean absolute error was 0.41 eV (46% of the mean size) in rev-vdW-DF2, 0.50 (55%) in r²SCAN+rVV10, 0.35 (39%) in optB88-vdW and 0.16 (18%) in RPBE. On average rev-vdW-DF2 put the 7 from the gas 0.56 eV (77%) too low, the 5 splittings on the surface 0.29 eV (31%) too low and the 3 recombinations 0.28 eV (22%) too high. In rev-vdW-DF2, 29 differences between them of over 0.2 eV (0.87 on average) were 58% off, and 86% had the right sign. So rev-vdW-DF2 missed our pass mark (0.2 eV and 25%, with differences under 50% off and 85% right in sign). RPBE met it. Trends between faces are barely tested. No measured case had a halogen, a precursor or a large ligand, or was on Mo or a silicide.", "Against 9 binding energies of H, O and small molecules on Ru, Rh and Ir, derived from measurements, the mean absolute error was 0.33 eV (29% of the mean size) in rev-vdW-DF2, 0.49 (43%) in r²SCAN+rVV10, 0.33 (29%) in optB88-vdW and 0.29 (25%) in RPBE. In rev-vdW-DF2, all of them were too strong. RPBE's error is mostly that of NH₃ and two alkanes, which it binds too weakly or not at all. In rev-vdW-DF2, 7 differences between them of over 0.2 eV (0.61 on average) were 25% off, and 100% had the right sign. So rev-vdW-DF2 missed our pass mark (0.2 eV and 25%, with differences under 50% off and 85% right in sign). Trends between faces are barely tested. No measured case had a halogen, a precursor or a large ligand, or was on Mo or a compound."], "this_network": {"fragments": 59, "steps": {"with a saddle": 121, "with no saddle on their lowest proposed path": 1, "with an estimated top": 1}, "layers": 11}, "how_steps_are_given": "Each functional's list is the reaction energy and the barrier (electronic, in eV), and log10 of the rate constant per second at 200, 300 and 400 °C. All are for the bare face, and count from reactants that lie apart, so crowding changes them. A rate is the constant times each reactant's coverage, and a landing's is for one site at its dose's pressure. The bonds and the prefactor are rev-vdW-DF2's, and the prefactor goes with the electronic barrier at 300 °C. The lists of fastest steps rank only scissions, chosen transfers and desorption, and not additions or most other reverse steps, which may be faster.", "cycle": {"simulation": "rev-vdW-DF2's at 225 °C", "outcome": "self-limited growth", "its last cycle's balance for each Rh atom, to two figures, without traces but with side reactions, which an endless supply of gas can make huge": "Rh(CH2CHCH2)3(g) + H2(g) + 13 O2(g) → Rh(s) + 9 CO2(g) + 8.5 H2O(g)", "route": "One closed route along that cycle's net flows, for one unit of Rh. Others run beside it, so its net reaction needn't be the balance. On balance this route takes up no H2.", "net": {"reaction": "Rh(CH2CHCH2)3(g) + 51/4 O2(g) → Rh(s) + 9 CO2(g) + 15/2 H2O(g)", "electronic energy, and free energy at 200, 300 and 400 °C with each gas at 1 bar, in eV": {"rev-vdW-DF2": [-54.43, -55.64, -55.97, -56.3], "r²SCAN+rVV10": [-53.91, -55.12, -55.45, -55.78], "optB88-vdW": [-54.33, -55.54, -55.87, -56.2], "RPBE": [-53.53, -54.73, -55.06, -55.39]}, "agreement": "The functionals agree on the sign at 300 °C, where they differ by up to 0.91 eV, or 2% of its mean size.", "by_other_methods": {"about": "Enthalpy at 298 K, partly from measurement. The gases and the solid's free atoms are in each method, in Gaussians, with rev-vdW-DF2's vibrations. The atoms condense by their elements' measured enthalpies of sublimation (CRC Handbook, 2000), and a compound forms from its elements in rev-vdW-DF2. It has no spin–orbit coupling, whose lowering of a heavy atom would put deposition further downhill. No rate or simulation uses it. Against the tabulated enthalpies of 12 reductions of gaseous halides and oxides by H₂, the mean absolute error was 0.46 eV (20% of the mean size) in ωB97M-V, 0.55 (23%) in ωB97M(2) and 0.35 (15%) in CCSD(T). So ωB97M-V missed our pass mark (0.5 eV and 15%). On the 26 reactions by which the slabs' methods were checked, the mean absolute error was 0.72 eV (21% of the mean size) in ωB97M-V, 0.85 (25%) in ωB97M(2) and 0.32 (9.4%) in CCSD(T). On the 3 that burn ligands, the mean absolute error was 1.68 eV (2.7% of the mean size) in ωB97M-V, 1.68 (2.7%) in ωB97M(2) and 0.32 (2.1%) in CCSD(T) (on the 1 that gave a value). No scored case had Rh or Ir.", "enthalpy_at_25_°C_eV": {"CCSD(T)": -57.81, "ωB97M-V": -57.28, "ωB97M(2)": -56.8}}}, "doses": [{"dose": "Rh(CH2CHCH2)3", "sum": "Rh(CH2CHCH2)3(g) → Rh(s) + 6 H2(g) + 3 CHC* + 3 C*", "steps": [{"step": "Rh(CH2CHCH2)3(g) → Rh(CH2CHCH2)3*", "rev-vdW-DF2": [-4.21, 0.0, 3.7, 3.7, 3.7], "r²SCAN+rVV10": [-4.93, 0.0, 3.7, 3.7, 3.7], "optB88-vdW": [-4.09, 0.0, 3.7, 3.7, 3.7], "RPBE": [-1.49, 0.0, 3.7, 3.7, 3.7]}, {"step": "Rh(CH2CHCH2)3* → Rh(CH2CHCH2)2* + CH2CHCH2*, with no saddle by assumption", "note": "Many starts of Rh(CH2CHCH2)3* fell apart as they relaxed on the learned potential PET-MAD, so the simulation lets it split and rejoin with no saddle, beside any path that has one. DFT didn't test that.", "reaction_energy_eV": {"rev-vdW-DF2": -0.74, "r²SCAN+rVV10": -0.87, "optB88-vdW": -0.69, "RPBE": -0.81}}, {"step": "Rh(CH2CHCH2)2* → Rh(CH2CHCH2)* + CH2CHCH2*", "rev-vdW-DF2": [-0.07, 0.28, 10.0, 10.5, 10.9], "r²SCAN+rVV10": [-0.03, 0.33, 9.5, 10.1, 10.5], "optB88-vdW": [-0.14, 0.23, 10.5, 11.0, 11.3], "RPBE": [-0.14, 0.25, 10.3, 10.8, 11.1], "bonds_at_the_saddle": "Rh–C 3.08 Å", "log10_prefactor": 13.0}, {"step": "Rh(CH2CHCH2)* → Rh* + CH2CHCH2*", "rev-vdW-DF2": [-0.09, 0.22, 10.6, 11.0, 11.3], "r²SCAN+rVV10": [-0.12, 0.18, 11.0, 11.3, 11.5], "optB88-vdW": [-0.08, 0.24, 10.4, 10.8, 11.1], "RPBE": [-0.03, 0.35, 9.2, 9.8, 10.3], "bonds_at_the_saddle": "Rh–C 3.46 Å", "log10_prefactor": 12.9}, {"step": "CH2CHCH2* → CH2CHCH* + H*", "times": "3", "rev-vdW-DF2": [-0.13, 0.35, 10.2, 10.6, 10.9], "r²SCAN+rVV10": [-0.21, 0.31, 10.6, 10.9, 11.2], "optB88-vdW": [-0.04, 0.44, 9.2, 9.8, 10.2], "RPBE": [0.02, 0.48, 8.7, 9.4, 9.9], "bonds_at_the_saddle": "C–H 1.62 Å", "log10_prefactor": 13.7}, {"step": "CH2CHCH* → CH2CCH* + H*", "times": "3", "rev-vdW-DF2": [-0.34, 0.24, 11.4, 11.7, 11.9], "r²SCAN+rVV10": [-0.38, 0.25, 11.3, 11.6, 11.8], "optB88-vdW": [-0.31, 0.29, 10.9, 11.3, 11.6], "RPBE": [-0.32, 0.26, 11.2, 11.5, 11.8], "bonds_at_the_saddle": "C–H 1.56 Å", "log10_prefactor": 13.8}, {"step": "CH2CCH* → CHCCH* + H*", "times": "3", "rev-vdW-DF2": [0.21, 0.82, 6.1, 7.3, 8.2], "r²SCAN+rVV10": [0.14, 0.79, 6.4, 7.6, 8.5], "optB88-vdW": [0.29, 0.93, 4.9, 6.4, 7.4], "RPBE": [0.32, 0.93, 4.9, 6.4, 7.4], "bonds_at_the_saddle": "C–H 1.43 Å", "log10_prefactor": 14.6}, {"step": "CHCCH* → CHC* + CH*", "times": "3", "rev-vdW-DF2": [-0.73, 0.86, 4.3, 5.8, 6.9], "r²SCAN+rVV10": [-0.85, 0.86, 4.3, 5.8, 6.9], "optB88-vdW": [-0.63, 0.95, 3.4, 5.1, 6.3], "RPBE": [-0.68, 0.93, 3.6, 5.2, 6.4], "bonds_at_the_saddle": "C–C 1.79 Å", "log10_prefactor": 13.4}, {"step": "CH* → C* + H*", "times": "3", "rev-vdW-DF2": [-0.2, 0.64, 7.6, 8.6, 9.3], "r²SCAN+rVV10": [-0.31, 0.61, 8.0, 9.0, 9.6], "optB88-vdW": [-0.14, 0.74, 6.7, 7.8, 8.7], "RPBE": [-0.11, 0.73, 6.7, 7.9, 8.7], "bonds_at_the_saddle": "C–H 1.39 Å", "log10_prefactor": 14.3}, {"step": "2 H* → H2*, with no saddle by assumption", "times": "6", "note": "Many starts of H2* fell apart as they relaxed on the learned potential PET-MAD, so the simulation lets it split and rejoin with no saddle, beside any path that has one. DFT didn't test that.", "reaction_energy_eV": {"rev-vdW-DF2": 0.99, "r²SCAN+rVV10": 1.2, "optB88-vdW": 0.89, "RPBE": 0.8}}, {"step": "H2* → H2(g)", "times": "6", "rev-vdW-DF2": [0.05, 0.05, 11.3, 11.2, 11.2], "r²SCAN+rVV10": [0.08, 0.08, 11.0, 11.0, 11.0], "optB88-vdW": [0.07, 0.07, 11.1, 11.1, 11.1], "RPBE": [-0.05, 0.0, 12.4, 12.1, 11.9], "log10_prefactor": 11.7}, {"step": "Rh* → Rh(s)", "reaction_energy_eV": {"rev-vdW-DF2": -0.83, "r²SCAN+rVV10": -0.84, "optB88-vdW": -0.76, "RPBE": -0.67}}]}, {"dose": "O2", "sum": "51/4 O2(g) + 3 CHC* + 3 C* → 9 CO2(g) + 3/2 H2O(g) + 6 O*", "steps": [{"step": "O2(g) → O2*", "times": "51/4", "rev-vdW-DF2": [-1.94, 0.0, 5.2, 5.1, 5.1], "r²SCAN+rVV10": [-1.91, 0.0, 5.2, 5.1, 5.1], "optB88-vdW": [-1.97, 0.0, 5.2, 5.1, 5.1], "RPBE": [-1.27, 0.0, 5.2, 5.1, 5.1]}, {"step": "O2* → 2 O*, with no saddle by assumption", "times": "51/4", "note": "Many starts of O2* fell apart as they relaxed on the learned potential PET-MAD, so the simulation lets it split and rejoin with no saddle, beside any path that has one. DFT didn't test that.", "reaction_energy_eV": {"rev-vdW-DF2": -2.43, "r²SCAN+rVV10": -2.73, "optB88-vdW": -2.43, "RPBE": -2.09}}, {"step": "CHC* + O* → C2* + OH*", "times": "3", "rev-vdW-DF2": [0.81, 1.2, 0.8, 2.8, 4.2], "r²SCAN+rVV10": [0.76, 1.28, -0.1, 2.1, 3.6], "optB88-vdW": [0.76, 1.23, 0.5, 2.5, 4.0], "RPBE": [0.73, 1.21, 0.7, 2.7, 4.2], "bonds_at_the_saddle": "C–H 1.35 Å, H–O 1.28 Å", "log10_prefactor": 13.4}, {"step": "2 OH* → H2O* + O*", "times": "3/2", "rev-vdW-DF2": [0.34, 0.34, 9.6, 10.1, 10.4], "r²SCAN+rVV10": [0.41, 0.41, 8.8, 9.4, 9.9], "optB88-vdW": [0.37, 0.37, 9.5, 10.0, 10.3], "RPBE": [0.29, 0.29, 9.6, 10.1, 10.4], "bonds_at_the_saddle": "O–H 1.03 Å, H–O 1.56 Å", "log10_prefactor": 13.1}, {"step": "C2* + O* → CCO*", "times": "3", "rev-vdW-DF2": [-1.03, 1.5, -3.6, -0.9, 1.0], "r²SCAN+rVV10": [-0.8, 1.73, -6.1, -2.9, -0.7], "optB88-vdW": [-1.02, 1.52, -3.9, -1.1, 0.8], "RPBE": [-1.4, 1.43, -2.9, -0.3, 1.6], "bonds_at_the_saddle": "C–O 1.90 Å", "log10_prefactor": 12.3}, {"step": "CCO* → CO* + C*", "times": "3", "rev-vdW-DF2": [-1.09, 0.42, 8.6, 9.3, 9.8], "r²SCAN+rVV10": [-1.26, 0.38, 9.1, 9.7, 10.1], "optB88-vdW": [-1.02, 0.51, 7.6, 8.5, 9.1], "RPBE": [-0.99, 0.48, 8.0, 8.8, 9.4], "bonds_at_the_saddle": "C–C 1.69 Å", "log10_prefactor": 13.0}, {"step": "H2O* → H2O(g)", "times": "3/2", "rev-vdW-DF2": [0.52, 0.52, 9.7, 10.5, 11.0], "r²SCAN+rVV10": [0.65, 0.65, 8.3, 9.3, 10.0], "optB88-vdW": [0.53, 0.53, 9.6, 10.4, 10.9], "RPBE": [0.12, 0.12, 13.0, 13.1, 13.1], "log10_prefactor": 15.0}, {"step": "C* + O* → CO*", "times": "6", "rev-vdW-DF2": [-0.24, 1.76, -6.1, -2.8, -0.5], "r²SCAN+rVV10": [-0.05, 1.95, -8.1, -4.5, -2.0], "optB88-vdW": [-0.37, 1.76, -6.1, -2.8, -0.5], "RPBE": [-0.64, 1.67, -5.1, -2.0, 0.2], "bonds_at_the_saddle": "C–O 1.87 Å", "log10_prefactor": 12.6}, {"step": "CO* + O* → CO2*", "times": "9", "rev-vdW-DF2": [0.68, 0.94, 2.1, 3.9, 5.1], "r²SCAN+rVV10": [0.67, 1.07, 0.8, 2.8, 4.1], "optB88-vdW": [0.71, 0.95, 2.0, 3.8, 5.0], "RPBE": [0.76, 0.96, 2.0, 3.7, 5.0], "bonds_at_the_saddle": "O–C 1.75 Å", "log10_prefactor": 12.1}, {"step": "CO2* → CO2(g)", "times": "9", "rev-vdW-DF2": [0.43, 0.43, 11.8, 12.6, 13.1], "r²SCAN+rVV10": [0.75, 0.75, 8.4, 9.8, 10.7], "optB88-vdW": [0.4, 0.4, 12.2, 12.9, 13.1], "RPBE": [-0.47, 0.0, 13.0, 13.1, 13.1], "log10_prefactor": 16.4}]}, {"dose": "H2", "sum": "6 H2(g) + 6 O* → 6 H2O(g)", "steps": [{"step": "H2(g) → H2*", "times": "6", "rev-vdW-DF2": [-0.05, 0.0, 5.8, 5.7, 5.7], "r²SCAN+rVV10": [-0.08, 0.0, 5.8, 5.7, 5.7], "optB88-vdW": [-0.07, 0.0, 5.8, 5.7, 5.7], "RPBE": [0.05, 0.05, 5.8, 5.7, 5.7]}, {"step": "H2* → 2 H*, with no saddle by assumption", "times": "6", "note": "Many starts of H2* fell apart as they relaxed on the learned potential PET-MAD, so the simulation lets it split and rejoin with no saddle, beside any path that has one. DFT didn't test that.", "reaction_energy_eV": {"rev-vdW-DF2": -0.99, "r²SCAN+rVV10": -1.2, "optB88-vdW": -0.89, "RPBE": -0.8}}, {"step": "H* + O* → OH*", "times": "12", "rev-vdW-DF2": [-0.03, 0.83, 4.2, 5.7, 6.7], "r²SCAN+rVV10": [0.03, 0.97, 2.7, 4.4, 5.6], "optB88-vdW": [-0.06, 0.85, 3.9, 5.5, 6.5], "RPBE": [-0.17, 0.78, 4.7, 6.1, 7.1], "bonds_at_the_saddle": "O–H 1.44 Å", "log10_prefactor": 13.0}, {"step": "2 OH* → H2O* + O*", "times": "6", "values": "as above"}, {"step": "H2O* → H2O(g)", "times": "6", "values": "as above"}]}]}, "competing_reactions": {"fastest_steps_of_each_reactant_and_ligand": {"Rh(CH2CHCH2)3*": [{"step": "Rh(CH2CHCH2)3* → Rh(CH2CHCH2)2* + CH2CHCH2*", "rev-vdW-DF2": [-0.74, 0.0, 13.0, 13.1, 13.1], "r²SCAN+rVV10": [-0.87, 0.0, 13.0, 13.1, 13.1], "optB88-vdW": [-0.69, 0.04, 12.6, 12.6, 12.6], "RPBE": [-0.81, 0.1, 11.9, 12.0, 12.1], "bonds_at_the_saddle": "Rh–C 2.43 Å", "log10_prefactor": 13.1}, {"step": "Rh(CH2CHCH2)3* → Rh(CH2CHCH2)2(CH2CHCH)* + H*", "rev-vdW-DF2": [-0.49, 0.24, 11.5, 11.8, 12.0], "r²SCAN+rVV10": [-0.62, 0.24, 11.5, 11.8, 12.1], "optB88-vdW": [-0.44, 0.27, 11.2, 11.6, 11.8], "RPBE": [-0.33, 0.27, 11.2, 11.6, 11.8], "bonds_at_the_saddle": "C–H 1.59 Å", "log10_prefactor": 13.9}, {"step": "Rh(CH2CHCH2)3* + O* → Rh(CH2CHCH2)2(CH2CHCH)* + OH*", "rev-vdW-DF2": [-0.52, 3.7, 5.2, 6.2], "r²SCAN+rVV10": [-0.59, 1.01, 2.3, 4.0, 5.2], "optB88-vdW": [-0.5, 0.9, 3.5, 5.0, 6.1], "RPBE": [-0.5, 0.8, 4.5, 5.9, 6.8], "bonds_at_the_saddle": "C–H 1.32 Å, H–O 1.34 Å", "log10_prefactor": 12.9}, {"step": "Rh(CH2CHCH2)3* → Rh(CH2CHCH2)3(g)", "rev-vdW-DF2": [4.21, 4.21, -27.8, -19.8, -14.2], "r²SCAN+rVV10": [4.93, 4.93, -35.5, -26.1, -19.6], "optB88-vdW": [4.09, 4.09, -26.5, -18.7, -13.3], "RPBE": [1.49, 1.49, 1.2, 4.1, 6.2], "log10_prefactor": 17.2}], "O2*": [{"step": "O2* → 2 O*", "rev-vdW-DF2": [-2.43, 0.05, 12.0, 12.1, 12.1], "r²SCAN+rVV10": [-2.73, 0.03, 12.1, 12.2, 12.2], "optB88-vdW": [-2.43, 0.04, 12.0, 12.1, 12.1], "RPBE": [-2.09, 0.08, 11.7, 11.8, 11.9], "bonds_at_the_saddle": "O–O 1.38 Å", "log10_prefactor": 12.5}, {"step": "O2* → O2(g)", "rev-vdW-DF2": [1.94, 1.94, -3.6, -0.2, 2.2], "r²SCAN+rVV10": [1.91, 1.91, -3.3, 0.1, 2.5], "optB88-vdW": [1.97, 1.97, -4.0, -0.4, 2.0], "RPBE": [1.27, 1.27, 3.4, 5.7, 7.2], "log10_prefactor": 16.9}], "H2*": [{"step": "H2* → 2 H*", "note": "Its lowest proposed path had no saddle. Any further barrier is the height of a pose on that path over the lowest one.", "rev-vdW-DF2": [-0.99, 0.01, 12.6, 12.7, 12.8], "r²SCAN+rVV10": [-1.2, 0.03, 12.4, 12.5, 12.6], "optB88-vdW": [-0.89, 0.01, 12.6, 12.7, 12.8], "RPBE": [-0.8, 0.0, 13.0, 13.1, 13.1], "log10_prefactor": 12.8}, {"step": "H2* → H2(g)", "values": "as above"}], "CH2CHCH2*": [{"step": "CH2CHCH2* → CH2CHCH* + H*", "values": "as above"}, {"step": "CH2CHCH2* + O* → CH2CHCH* + OH*", "rev-vdW-DF2": [-0.16, 1.03, 2.9, 4.5, 5.6], "r²SCAN+rVV10": [-0.18, 1.08, 2.3, 4.0, 5.2], "optB88-vdW": [-0.11, 1.13, 1.8, 3.5, 4.8], "RPBE": [-0.15, 1.13, 1.8, 3.6, 4.8], "bonds_at_the_saddle": "C–H 1.43 Å, H–O 1.18 Å", "log10_prefactor": 13.5}]}, "the_precursor_alone": {"about": "One dose and purge of the precursor on the clean face at 400 °C, in rev-vdW-DF2's simulation.", "gases_given_off_less_taken_up_per_nm2": {"H2(g)": 10, "Rh(CH2CHCH2)3(g)": -1.4, "C2H2(g)": 0.43}, "left_on_each_nm2": {"C*": 12}, "one_of_its_routes": "Rh(CH2CHCH2)3(g) → Rh(s) + 15/2 H2(g) + 9 C*", "steps": [{"step": "Rh(CH2CHCH2)3(g) → Rh(CH2CHCH2)3*", "values": "as above"}, {"step": "Rh(CH2CHCH2)3* → Rh(CH2CHCH2)2* + CH2CHCH2*, with no saddle by assumption", "values": "as above"}, {"step": "Rh(CH2CHCH2)2* → Rh(CH2CHCH2)* + CH2CHCH2*", "values": "as above"}, {"step": "Rh(CH2CHCH2)* → Rh* + CH2CHCH2*", "values": "as above"}, {"step": "CH2CHCH2* → CH2CHCH* + H*", "times": "3", "values": "as above"}, {"step": "CH2CHCH* → CH2CCH* + H*", "times": "3", "values": "as above"}, {"step": "CH2CCH* → CHCCH* + H*", "times": "3", "values": "as above"}, {"step": "CHCCH* → CHC* + CH*", "times": "3", "values": "as above"}, {"step": "CHC* → C2* + H*", "times": "3", "rev-vdW-DF2": [0.84, 1.5, -1.5, 1.1, 2.9], "r²SCAN+rVV10": [0.73, 1.49, -1.4, 1.2, 3.0], "optB88-vdW": [0.82, 1.49, -1.4, 1.1, 3.0], "RPBE": [0.9, 1.55, -2.1, 0.6, 2.5], "bonds_at_the_saddle": "C–H 1.63 Å", "log10_prefactor": 14.3}, {"step": "C2* → 2 C*", "times": "3", "rev-vdW-DF2": [-1.88, 0.79, 4.3, 5.7, 6.7], "r²SCAN+rVV10": [-2.01, 0.79, 4.3, 5.7, 6.7], "optB88-vdW": [-1.68, 0.91, 3.0, 4.6, 5.8], "RPBE": [-1.75, 0.85, 3.7, 5.2, 6.3], "bonds_at_the_saddle": "C–C 1.80 Å", "log10_prefactor": 12.7}, {"step": "CH* → C* + H*", "times": "3", "values": "as above"}, {"step": "2 H* → H2*, with no saddle by assumption", "times": "15/2", "values": "as above"}, {"step": "H2* → H2(g)", "times": "15/2", "values": "as above"}, {"step": "Rh* → Rh(s)", "values": "as above"}]}, "by_thermodynamics": {"about": "Each reactant's most favourable overall reaction by itself or with the film, whatever its rate, among the calculated solids and this network's gases, by rev-vdW-DF2's free energy at 300 °C.", "Rh(CH2CHCH2)3": {"reaction": "Rh(CH2CHCH2)3(g) → Rh(s) + 21/4 C(s) + 15/4 CH4(g)", "electronic energy, and free energy at 200, 300 and 400 °C with each gas at 1 bar, in eV": {"rev-vdW-DF2": [-5.27, -6.95, -7.27, -7.58], "r²SCAN+rVV10": [-5.4, -7.09, -7.41, -7.71], "optB88-vdW": [-5.31, -6.99, -7.31, -7.62], "RPBE": [-4.77, -6.46, -6.78, -7.08]}, "agreement": "The functionals agree on the sign at 300 °C, where they differ by up to 0.63 eV, or 9% of its mean size."}, "O2": {"reaction": "Rh(s) + O2(g) → RhO2(s)", "electronic energy, and free energy at 200, 300 and 400 °C with each gas at 1 bar, in eV": {"rev-vdW-DF2": [-2.83, -1.84, -1.65, -1.45], "r²SCAN+rVV10": [-3.03, -2.04, -1.85, -1.66], "optB88-vdW": [-3.05, -2.07, -1.87, -1.68], "RPBE": [-1.83, -0.85, -0.65, -0.46]}, "agreement": "The functionals agree on the sign at 300 °C, where they differ by up to 1.22 eV, or 81% of its mean size."}, "H2": "none"}, "decomposition_in_the_gas": {"method": "Single points in Gaussian bases in our DFT code, on PBE0-D3(BJ) structures, for the single steps that a search with the learned potential OrbMol-v2 found likeliest. Saddles have transition-state theory's rates, and bonds that break without one a ceiling, from rejoining at every collision. The rates are for 10 Pa of the vapour in 100 Pa of N2, and are forward ones alone, so less is lost where the products rejoin. Surfaces, chains and routes of several steps aren't counted, and can be far faster. Against 5 measured rates of silanes' and aluminium alkyls' eliminations at high pressure, the rates were off by a mean factor of 18.1 in ωB97M-V, 19.8 in PBE0-D3(BJ) and 86.0 in r²SCAN-D4. As free-energy barriers, in ωB97M-V, 8 differences between them of over 0.2 eV (0.68 on average) were 29% off, and 100% had the right sign. So ωB97M-V missed our pass mark (tenfold, with differences under 50% off and 85% right in sign). No transition metal's rate was checked, nor the slowing at low pressure. These rates aren't in the simulation.", "Rh(CH2CHCH2)3": {"fastest_at_400_°C": "Rh(CH2CHCH2)3 → Rh(CH2CHCH2)2 + CH2CHCH2", "doubts": ["Some of these results are doubtful; see the notes after them."], "log10 of a ceiling on the calculated channels' forward rate per second at 200, 300 and 400 °C": {"ωB97M-V": [-1.8, 1.6, 3.9], "PBE0-D3(BJ)": [-2.3, 1.6, 4.2], "r²SCAN-D4": [-3.0, 1.0, 3.7], "ωB97M(2)": [-7.4, -2.7, 0.6], "CCSD(T)": [-5.3, -1.0, 2.1]}, "notes_on_the_results": {"doubts": ["The total lacks Rh(CH2CHCH2)3 → RhH(CH2CHCH2)2 + CH2CCH2, which has no rate but may be faster.", "ωB97M-V's energy of Rh(CH2CHCH2)3 → Rh(CH2CHCH2)2 + CH2CHCH2 is 34 kJ/mol below CCSD(T)'s 261 (both electronic), so the main value is unsure.", "The energy of Rh(CH2CHCH2)3 → Rh(CH2CHCH2)2 + CH2CHCH2 by ωB97M(2) lies 51 kJ/mol outside the other functionals' 221 to 227 (all electronic). Either side may be wrong."]}}, "O2": {"fastest_at_400_°C": "O2 → 2 O", "log10 of a ceiling on the calculated channels' forward rate per second at 200, 300 and 400 °C": {"ωB97M-V": [-48.3, -38.7, -32.0], "PBE0-D3(BJ)": [-49.1, -39.4, -32.5], "r²SCAN-D4": [-51.4, -41.2, -34.1], "ωB97M(2)": [-47.9, -38.4, -31.7], "CCSD(T)": [-45.8, -36.6, -30.2]}}, "H2": {"fastest_at_400_°C": "H2 → 2 H", "log10 of a ceiling on the calculated channels' forward rate per second at 200, 300 and 400 °C": {"ωB97M-V": [-39.8, -31.6, -25.8], "PBE0-D3(BJ)": [-38.0, -30.1, -24.5], "r²SCAN-D4": [-39.4, -31.3, -25.6], "ωB97M(2)": [-39.8, -31.6, -25.8], "CCSD(T)": [-40.2, -31.9, -26.1]}}}}, "simulated_growth": {"about": "Simulated every 25 °C. Growth is the metal's atoms a nm² in the last cycle, and counts from 0.15. It's unlimited, as in chemical vapour deposition, if it's over 30 or if a dose of the precursor by itself still deposits over a quarter as much after 200 to 1,900 s of it, on the shared steps, which lack any traps or routes that this cycle's add. That deposit may then still be changing, by tenfold or more. What one reactant deposits otherwise is named at about that share, and etching is a net loss of the metal. Such rates assume an endless supply of gas. Self-limited growth needn't be saturated, since the cycle may clear the residues that stop a reactant by itself. A window is where growth is self-limited, the metal's share of the deposit is within 9 at.% of the film's, the precursor doesn't go on depositing with its residues, and no foreign solid is named. One is named only if it's favoured at the end of every dose (in unlimited growth, of the precursor's), among the elements and the incomplete set of compounds, nearly all binary, that were calculated. The face also has to hold over one atom a nm² of each of its foreign elements, even if only in whole ligands, so a solid may be favoured within a window too. Of several, the one that gains most for each of its atoms is named, though another may be more stable. All four functionals put every checked deposition from a halide, a carbonyl or RuO4 too far uphill, by about half of its enthalpy's mean size, so a lack of growth, or etching, may be false even where they agree.", "doubt": "As the precursor lands, a ligand already lets go of much of its hold on the metal, so its binding includes that, and its first barriers aren't those of the whole molecule. Whether a search finds such a form is partly chance, and can make similar precursors' binding differ by over 2 eV. The precursor's carbon has no sink in the model's main runs, so any that stays shuts the face, and limits the growth by assumption. A lack of deposition by the precursor alone, or a window's upper end, is therefore no sign that it's stable. In the other limit, if its carbon can also become graphite with no barrier, which may be too easy, the precursor alone first goes on depositing at 200 °C in rev-vdW-DF2. Only bare C atoms and chains become graphite, so any other fragments can jam the face, and delay that by over 100 K. RhO2 leaves as fast as its vapour pressure in the model allows at 350 to 425 °C in RPBE. That rate is an upper bound, and the pressure can be several powers of ten off, so any etching, onset or end of growth there is unsure. Up to 400 °C the film is etched as RhO2 in only some functionals (400 °C in RPBE), so that may be their error. At 400 °C that gas's vapour pressure is about 1e-16 Pa in rev-vdW-DF2, 1e-21 Pa in r²SCAN+rVV10, 1e-17 Pa in optB88-vdW and 1e-4 Pa in RPBE. Near or below the simulated amounts of C* and O*, DFT's layers rebuild the face or react, so their saturation is unsure, and a real face may go on reacting.", "rev-vdW-DF2": {"outcomes": {"50 to 650 °C": "self-limited growth"}, "°C": [100, 150, 200, 250, 300, 350, 400], "Rh in a cycle": [1.4, 1.5, 1.5, 1.5, 1.5, 1.5, 1.4], "Rh from the precursor alone, with no sink for its carbon": [0, 0, 0, 0, 0, 0, 0], "Rh from the precursor alone, if its residues can form solids, and its carbon graphite, with no barrier": [0, 0.0082, 0.92, 5.9, 56, 530, 3700], "C left in broken ligands by its first dose": [13, 13, 13, 13, 13, 12, 12]}, "r²SCAN+rVV10": {"outcomes": {"50 to 650 °C": "self-limited growth"}, "°C": [100, 150, 200, 250, 300, 350, 400], "Rh in a cycle": [1.3, 1.5, 1.5, 1.5, 1.5, 1.5, 1.4], "Rh from the precursor alone, with no sink for its carbon": [0, 0, 0, 0, 0, 0, 0], "Rh from the precursor alone, if its residues can form solids, and its carbon graphite, with no barrier": [0, 0.011, 0.67, 6.7, 66, 610, 4200], "C left in broken ligands by its first dose": [13, 13, 13, 13, 13, 13, 12]}, "optB88-vdW": {"outcomes": {"50 to 650 °C": "self-limited growth"}, "°C": [100, 150, 200, 250, 300, 350, 400], "Rh in a cycle": [1.4, 1.5, 1.5, 1.5, 1.5, 1.5, 1.5], "Rh from the precursor alone, with no sink for its carbon": [0, 0, 0, 0, 0, 0, 0], "Rh from the precursor alone, if its residues can form solids, and its carbon graphite, with no barrier": [0.012, 0.01, 0.73, 6.6, 64, 600, 4200], "C left in broken ligands by its first dose": [13, 13, 13, 13, 13, 12, 12]}, "RPBE": {"outcomes": {"50 °C": "no growth of Rh", "75 to 375 °C": "self-limited growth", "400 to 650 °C": "etching"}, "°C": [100, 150, 200, 250, 300, 350, 400], "Rh in a cycle": [0.66, 1.2, 1.2, 1.2, 1.1, 1.1, -1.2], "Rh from the precursor alone, with no sink for its carbon": [0, 0, 0, 0, 0, 0, 0], "Rh from the precursor alone, if its residues can form solids, and its carbon graphite, with no barrier": [0, 0, 0.26, 3.8, 30, 360, 1900], "C left in broken ligands by its first dose": [10, 10, 10, 10, 9.2, 8.6, 8.2], "at_50_°C_where_the_cycles_give_no_growth": {"left_on_each_nm2": {"CH3CO*": 5.2, "CHC*": 0.89, "O*": 0.094, "C*": 0.052}, "most_limiting_step": "CHC* + O* → C2* + OH*, in the dose and purge of O2. Its barrier on the bare face is 1.21 eV. Made ten times faster both ways, it raises the growth a few cycles later from 0.007 to 0.023, the most of 42 tried that pile up no residue. Over the last 20 of 200 more cycles the mean growth is 0.028 with that haste, and 0.007 without."}}, "rev-vdW-DF2, if every adsorbate crowds every other": {"50 °C": "self-limited growth", "75 to 100 °C": "self-limited growth, with solid C favoured", "125 to 650 °C": "self-limited growth"}}, "one_simulated_cycle": {"about": "Cycle 3 of rev-vdW-DF2's simulation at 225 °C, on each nm². Only the largest amounts are given.", "doses": [{"dose": "Rh(CH2CHCH2)3", "gases_given_off_less_taken_up": {"H2(g)": 8.8, "Rh(CH2CHCH2)3(g)": -1.5}, "left_after_its_purge": {"C*": 4.4, "CHC*": 4.4}}, {"dose": "O2", "gases_given_off_less_taken_up": {"O2(g)": -19, "CO2(g)": 13, "H2O(g)": 2.2}, "left_after_its_purge": {"O*": 10}}, {"dose": "H2", "gases_given_off_less_taken_up": {"H2(g)": -10, "H2O(g)": 10}, "left_after_its_purge": {}}]}, "simulated_window_up_to_400_°C": {"rev-vdW-DF2": "50 to 400 °C", "r²SCAN+rVV10": "50 to 400 °C", "optB88-vdW": "50 to 400 °C", "RPBE": "75 to 375 °C", "agreement": "All have one, and share 75 to 375 °C.", "rev-vdW-DF2, if every adsorbate crowds every other": "50 and 125 to 400 °C", "what the precursor's own deposition leaves of each window if its carbon can also become graphite with no barrier": {"rev-vdW-DF2": "50 to 175 °C", "r²SCAN+rVV10": "50 to 175 °C", "optB88-vdW": "50 to 175 °C", "RPBE": "75 to 200 °C"}, "caveat": "Within rev-vdW-DF2's window, a long dose of the precursor by itself favours solid C. It might go on decomposing on that solid, which the model can't show, so a real window may end far lower.", "solids_within_a_cycle": "At 225 °C rev-vdW-DF2 favours solid C after Rh(CH2CHCH2)3, by 0.76 eV an atom; and RhO2 after O2, by 0.50 eV an atom. The model keeps such atoms on top, for another dose to remove, so a real film may be less pure, or that solid."}}